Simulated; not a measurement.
{"formula": "Ti3GaC", "space_group": "Cmmm", "property": "orbital make-up of the electronic states", "method": {"name": "r²SCAN, with Löwdin's projections of the states", "program": "our DFT code", "known_error": "In our tests on 61 crystals, our DFT code and VASP agreed within 0.05 eV on a centre and 1 point on a share nine times in ten, but another choice of orbitals often changes a share by 10 to 60% of itself, and typically moves a centre by 0.1 eV, or by 0.3 for an early metal's d and 0.7 for a metal's p."}, "notes": ["Our DFT code projects the states on free atoms' orbitals, made orthogonal by Löwdin's method, and our own script averages over energy, so counts and shares are approximate.", "A shell's centre is the mean energy of the middle 80% of its filled states, over all its element's atoms, and its marks are the means around their 10% and 90% points. Its count includes its share of the bonds, so a formally empty shell has one too.", "Energies are from the Fermi level, and states are counted down to −17 eV. A shell may have gaps between its marks, so its centre is a mean and needn't be a level. Weight in a distant band can pull a mark far out, and the centre too.", "Densities of states are of both spins, and are converged to about 5%, except beside narrow peaks and in dips. Those at the Fermi level are averaged over about 0.1 eV, so beside a steep edge they take in its tail.", "The rest of the states lies in shells that aren't named, such as most elements' outer s, or in no orbital, as between the atoms. Most metals' empty p shells aren't projected on, so their neighbours' counts and shares take in part of that weight.", "The remaining notes are on the crystal's structure and ground state.", "r²SCAN can give a metal moments that are too large, or that the real one lacks, and can choose the wrong order."], "caution": "The crystal's structure or ground state is in some doubt; see the notes after the results.", "structure": {"cell": {"a": 5.76, "b": 12.153, "c": 4.104}, "sites": [["Ti", "4e", 0.25, 0.25, 0], ["Ti", "4g", 0.25, 0, 0], ["Ti", "4j", 0, 0.1265, 0.5], ["Ga", "4j", 0, 0.3671, 0.5], ["C", "4i", 0, 0.1254, 0]], "relaxed_in": "r²SCAN", "starting_structure": "a calculated one from the Alexandria database"}, "values": {"filled_shells": {"Ti 3d": {"electrons_per_atom": 2.8, "centre_eV": -2.12, "lower_mark_eV": -5.9, "upper_mark_eV": -0.4}, "Ga 4s": {"electrons_per_atom": 1.2, "centre_eV": -6.86, "lower_mark_eV": -7.9, "upper_mark_eV": -4.3}, "Ga 4p": {"electrons_per_atom": 2.6, "centre_eV": -2.49, "lower_mark_eV": -5.2, "upper_mark_eV": -1.3}, "C 2p": {"electrons_per_atom": 3.4, "centre_eV": -3.83, "lower_mark_eV": -5.2, "upper_mark_eV": -2.5}}, "states_at_the_fermi_level_per_eV_per_atom": 0.53, "mean_states_per_eV_per_atom_in_ranges_from_the_fermi_level": {"−1.5 to 0 eV": 0.55, "−0.3 to 0 eV": 0.5, "0 to 0.3 eV": 0.52, "0 to 1.5 eV": 0.91}, "shares_at_the_fermi_level_percent": {"Ti 3d": 92, "Ga 4p": 2, "C 2p": 2, "the rest": 4}, "states_at_the_fermi_level_per_eV_per_atom_of_its_element": {"Ti 3d": 0.81, "Ga 4s": 0.009, "Ga 4p": 0.064, "C 2p": 0.045}}, "ground_state": {"method": "r²SCAN", "program": "our DFT code", "energy_above_hull_meV_per_atom": 83, "magnetic_order": "antiferromagnetic"}, "notes_on_the_results": {"notes": ["Within 1.5 eV of the Fermi level the density of states, per eV and atom and averaged over about 0.1 eV, is highest (1.21) at +1.05 eV. Within 1.5 eV of the Fermi level it is lowest (0.46) at −0.60 eV.", "The remaining notes are on the crystal's structure and ground state.", "The crystal lies 83 meV per atom above another structure of this formula, one from OQMD in space group Cmcm."]}, "run_times": {"this_property": ["Our DFT code, r²SCAN single point with density of states (20 atoms, 6×6×6 k-mesh, 1,100-point k-mesh for the density of states, spin-polarised): 2.1 min on 16 vCPUs (Intel Xeon)."]}}